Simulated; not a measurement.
{"formula": "KLiHfF6", "space_group": "P-31c", "property": "refractive index and optical absorption", "method": {"name": "r²SCAN by independent particles, moved to HSE06's gap, without excitons, local fields, phonons or spin–orbit coupling", "program": "dft", "known_error": "In our tests on 54 crystals with direct gaps over 1.2 eV, it missed the refractive index measured below the gap by 3% on average, while Abbe numbers were about a quarter too high, and absorption near the edge was often only half the measured."}, "notes": ["The onsets rest on HSE06's gap, which is too narrow in such halides, and leave out excitons, which lower a real edge and so take back part of that error. In our tests on five, that gap lay from 1.5 eV under the measured edge of absorption to 0.3 above it.", "The remaining notes are on the crystal's structure and ground state.", "The gap of a halide in r²SCAN is typically 25 to 35% too narrow, by our tests."], "values": {"refractive_index_at_long_wavelengths": 1.41, "electronic_permittivity": 1.99, "refractive_index_at_589_nm": 1.42, "refractive_index_at_589_nm_by_polarisation": {"across c": 1.42, "along c": 1.41}, "birefringence_at_long_wavelengths": 0.009, "birefringence_at_589_nm": 0.009, "abbe_number": 94, "onset_of_direct_absorption_at_1_per_μm_eV": 9.9, "onset_above_band_gap_eV": 0.13, "onset_of_direct_absorption_at_10_per_μm_eV": 10.13, "direct_absorption_at_589_nm_per_μm": 0, "efficiency_of_an_ideal_solar_cell_0.5_μm_thick_by_direct_absorption_percent": 0.0}, "structure": {"cell": {"a": 5.361, "c": 11.434}, "sites": [["K", "2b", 0, 0, 0], ["Li", "2c", "1/3", "2/3", 0.25], ["Hf", "2d", "2/3", "1/3", 0.25], ["F", "12i", 0.0048, 0.3788, 0.6523]], "relaxed_in": "r²SCAN", "starting_structure": "a calculated one from the Alexandria database"}, "ground_state": {"method": "r²SCAN", "program": "dft", "energy_above_hull_meV_per_atom": 31, "magnetic_order": "none"}, "notes_on_the_results": {"notes": ["Every transition is moved up by 1.34 eV, which makes the least direct gap 9.83 eV, as in HSE06. The band gap in HSE06 is 9.77 eV, and without phonons nothing is absorbed between the two.", "The transition across r²SCAN's least direct gap, at Γ, is weak: its Kane energy 2|p|²/m is 0.69 eV, as a mean over polarisations (0.12 across c and 1.8 along c). That is summed over the 5 transitions within about 0.03 eV of the lowest. The first transition at that point whose mean Kane energy is 1 eV or more lies 0.06 eV higher.", "The polarisations' onsets lie close together: their spread, from where one reaches 1 per μm to where all do, is 0.01 eV.", "Up to 17 eV, the mean ε₂, smoothed by 0.1 eV, has peaks of 5.3 at 10.6 eV, 1.2 at 12.3 eV and 2.3 at 14.7 eV."]}, "run_times": {"this_property": ["HSE06 single point with band energies (18 atoms, 32 k-points, bands at 1 k-point): 24 s on 16 vCPUs (Intel Xeon).", "r²SCAN single point with independent-particle optics (18 atoms, 75 k-points, 162 bands, k·p interpolation between the k-points): 50 s on 4 vCPUs (AMD EPYC).", "r²SCAN single point with independent-particle optics (18 atoms, 75 k-points, 1 k-point for the optics, 57 empty bands): 13 s on 4 vCPUs (AMD EPYC).", "Together these used 11 vCPU-minutes."]}}